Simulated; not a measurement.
{"property": "local vibrational modes of a defect", "host": "bulk 2H-MoS₂", "formula": "MoS2", "defect": "N on a site of S paired with W on a site of Mo", "symbol": "N_S–W_Mo", "charge": "-1", "space_group_of_the_host": "P6_3/mmc", "series": ["Local modes of N on a site of S paired with another defect, in bulk 2H-MoS₂", "Local modes of N_S–W_Mo in bulk 2H-MoS₂, by charge", "Local modes of N_S–W_Mo(-1) across hosts"], "method": "Every value is calculated by DFT, and not measured, in the plane-wave PAW program VASP 6.6.1, and is in the meta-GGA r²SCAN unless it's under another method's name. The cell has 72 sites, on the measured lattice (Physical Review B 65, 0921051, 2002), with one mean-value k-point, a cutoff of 500 eV and the PAW files Mo_sv_GW, N_GW_new, S_GW and W_sv_GW. Its charge has a uniform background, and its forces no correction for that. Each run began with a rough one in PBEsol, from neutral atoms, whose mismatch in charge can set off a BRMIX warning there. The form and spin that it starts from were the lowest at this charge in HSE06, in a search of many sites, shapes and spins in our DFT code, on an earlier build, in which this charge is stable for some Fermi levels. That leaves out states whose carrier spreads into the host's bands. Such a search misses a lower form in about 4% of cases. r²SCAN relaxed that start, and moved the light atom (N#1) by ±0.02 Å along three axes. The other force constants began as the perfect supercell's in r²SCAN, with guessed springs for new bonds. Those that a local mode needs were then calculated, by further moves along it, until at least 95% of it lay along calculated moves. That analysis is by our own code. To compare methods, the screened hybrid HSE06 and the GGAs PBEsol and RPBE were each set to relax the defect in that cell, and to move it there along the highest of those modes, up to three (only the highest of a degenerate set), allowing for a small change in their shape. All keep that one lattice. Each method's own would change its values. There is no dispersion term, spin–orbit coupling, temperature or zero-point expansion of the lattice.", "lab_check": "For modes of heavier atoms, r²SCAN passed a check against 45 measured lines in semiconductors, with none in an oxide. It found no mode for one. Its harmonic values of the rest were 2.0% off on average and 9% at worst, and its changes between defects in one host were 8% off, with the right sign in 269 of the 270 that were over 3%. HSE06 was about 2% off, and PBEsol and RPBE 3 to 4% too low. Over both H and heavier atoms, 45 isotope shifts were 4.6% off. Most of the measured lines were read in abstracts, reviews and tables, and no mode in a gap of the host's bands was among them.", "known_error": "In 95 defects in oxides, nitrides and other crystals with wide gaps, a cell of about twice this size changed local modes by 0.5% on average and 2.6% at most, but for one that relaxed otherwise. A 2×2×2 k-mesh changed those of about 120 defects by 0.2% on average and 3% at most. Harder PAW files at 950 eV changed 115 defects' modes by 0.5% on average and 7% at most. Moving every atom changed three defects' by at most 0.2%. A mode near a band's edge can count as local in one cell and not in another, and one can be missed if it's weakly localised, above all in a gap, or if it lies mostly on a displaced neighbour. Under 1,000 cm⁻¹ HSE06's values, which come from its forces, are now and then rough. ", "definitions": "A local mode here lies outside the perfect crystal's phonon bands (over 1% above their top, or in a gap and 2.5% clear of them), and has at least 30% of its kinetic energy on the light atoms and their neighbours. The defect's other atoms may have modes of their own, which are given apart, and only where they were calculated and lie over 2% above the bands. The point group is that of the atoms within about 3 Å of the defect, to 0.05 Å. Modes that it makes degenerate are given as one, at their mean, since the cell's shape and its k-points can split them, and can lower the point group too. Wavenumbers are harmonic unless they're called anharmonic, and are for each element's commonest isotope. Whether a mode shows in infrared absorption or Raman scattering isn't calculated. A light atom's force constants and own wavenumbers are with every other atom held, along its three principal axes, and aren't lines of a spectrum. Its quartiles are those of the wavenumbers among which its kinetic energy along that axis is shared once all atoms move. Inside the host's bands these are rough, since they rest mostly on the perfect crystal's force constants, and are no sharp lines. A small v is a vacancy.", "structure_in_r²SCAN": {"shape": "One W lies on a 6-fold site of Mo, with 1 N at 2.00 Å, 5 S at 2.41 Å and 2 Mo at 2.99 Å. One N lies 0.53 Å from a 3-fold site of S, with 1 W at 2.00 Å and 2 Mo at 2.03 Å. Those two atoms are 2.00 Å apart.", "point_group": "Cs", "atoms_Å": {"N#1": "0.000 0.000 0.000", "W#2": "1.481 0.852 1.035", "Mo#3": "-1.514 0.860 1.046", "Mo#4": "-0.010 -1.740 1.047", "S#5": "-0.010 -0.007 2.730"}, "largest_force_left_eV/Å": 0.003}, "electrons_in_r²SCAN": {"net_spin_μB": 0, "least_gap_within_one_spin_at_the_k_point_eV": 1.14, "energies_of_other_net_spins_above_it_unrelaxed_eV": {"2 μB": 1.17}}, "top_of_the_host's_phonon_bands_in_r²SCAN": "476 cm⁻¹, from the force constants of a perfect cell of 120 sites. Those lack the long-range field of the longest longitudinal optical waves, which may lie higher, or in a gap. Without that field a gap among the optical bands can also close, and a mode in it then isn't listed.", "local_modes": [{"r²SCAN_wavenumber_cm⁻¹": 601, "degeneracy": 1, "lies": "26% above the host's phonon bands", "shares_of_its_kinetic_energy": {"N#1": 0.91, "S#5": 0.04, "W#2": 0.02}, "moves_for_a_longest_of_1": {"N#1": "-0.49 -0.26 -0.83", "S#5": "-0.01 -0.01 0.13"}, "changes_of_bonds_with_those_moves": {"N#1–W#2": 0.95, "N#1–Mo#4": 0.24, "N#1–Mo#3": 0.2}, "direction_of_N#1's_move": "34° from the c axis", "isotopes_in_r²SCAN": [{"change": "¹⁵N in place of ¹⁴N at N#1", "wavenumber_cm⁻¹": 582, "shift_cm⁻¹": -18.4}], "by_method_cm⁻¹": {"r²SCAN": 601, "HSE06": 609, "PBEsol": 590, "RPBE": 581}, "methods'_range_as_%_of_their_mean": 4.7}, {"r²SCAN_wavenumber_cm⁻¹": 568, "degeneracy": 1, "lies": "19% above the host's phonon bands", "shares_of_its_kinetic_energy": {"N#1": 0.91, "Mo#3": 0.03, "Mo#4": 0.03}, "moves_for_a_longest_of_1": {"N#1": "0.80 0.31 -0.52", "Mo#3": "-0.06 -0.01 0.03", "Mo#4": "-0.04 -0.03 0.03", "S#5": "0.02 0.01 0.09"}, "changes_of_bonds_with_those_moves": {"N#1–W#2": -0.46, "N#1–Mo#4": 0.58, "N#1–Mo#3": 0.79}, "direction_of_N#1's_move": "59° from the c axis", "isotopes_in_r²SCAN": [{"change": "¹⁵N in place of ¹⁴N at N#1", "wavenumber_cm⁻¹": 550, "shift_cm⁻¹": -17.3}], "by_method_cm⁻¹": {"r²SCAN": 568, "HSE06": 571, "PBEsol": 560, "RPBE": 549}, "methods'_range_as_%_of_their_mean": 4.0}, {"r²SCAN_wavenumber_cm⁻¹": 548, "degeneracy": 1, "lies": "15% above the host's phonon bands", "shares_of_its_kinetic_energy": {"N#1": 0.93, "Mo#4": 0.02, "Mo#3": 0.02}, "moves_for_a_longest_of_1": {"N#1": "-0.39 0.92 -0.05", "Mo#3": "0.02 -0.05 -0.02", "Mo#4": "0.02 -0.05 0.02"}, "changes_of_bonds_with_those_moves": {"N#1–Mo#4": 0.87, "N#1–Mo#3": -0.7}, "direction_of_N#1's_move": "87° from the c axis", "isotopes_in_r²SCAN": [{"change": "¹⁵N in place of ¹⁴N at N#1", "wavenumber_cm⁻¹": 531, "shift_cm⁻¹": -17.2}], "by_method_cm⁻¹": {"r²SCAN": 548, "HSE06": 551, "PBEsol": 542, "RPBE": 532}, "methods'_range_as_%_of_their_mean": 3.5}, {"r²SCAN_wavenumber_cm⁻¹": 248, "degeneracy": 1, "lies": "in the gap between the host's phonon bands, from 241 to 287 cm⁻¹", "motion": "It's mostly a motion of other atoms, with under a tenth of its kinetic energy on N#1.", "shares_of_its_kinetic_energy": {"Mo#4": 0.23, "Mo#3": 0.22, "W#2": 0.08, "S#5": 0.07}, "moves_for_a_longest_of_1": {"N#1": "-0.02 -0.03 0.46", "W#2": "0.39 0.20 0.02", "Mo#3": "-0.77 0.61 0.03", "Mo#4": "0.19 -0.98 0.04", "S#5": "-0.63 -0.42 -0.55"}, "changes_of_bonds_with_those_moves": {"N#1–W#2": 0.17, "N#1–Mo#4": 0.6, "N#1–Mo#3": 0.61}}], "light_atoms_in_r²SCAN": [{"atom": "N#1", "neighbours_Å": {"W#2": 1.998, "Mo#4": 2.031, "Mo#3": 2.031}, "principal_axes": [{"axis": "-0.61 -0.32 -0.72", "force_constant_eV/Å²": 17.4, "own_wavenumber_cm⁻¹": 581, "quartiles_cm⁻¹": [600, 600, 600]}, {"axis": "-0.69 -0.23 0.69", "force_constant_eV/Å²": 15.4, "own_wavenumber_cm⁻¹": 546, "quartiles_cm⁻¹": [570, 570, 570]}, {"axis": "0.38 -0.92 0.08", "force_constant_eV/Å²": 14.6, "own_wavenumber_cm⁻¹": 533, "quartiles_cm⁻¹": [550, 550, 550]}]}], "bonds_by_method_Å": {"N#1–W#2": {"r²SCAN": 1.998, "HSE06": 1.99, "PBEsol": 1.998, "RPBE": 2.014}}, "host_crystal": {"primitive_cell_Å": ["3.1690 0.0000 0.0000", "-1.5845 2.7444 0.0000", "0.0000 0.0000 12.3240"], "supercell_matrices": {"72 sites": [[2, 4, 0], [2, -2, 0], [-1, 0, -1]]}}, "run_times": ["r²SCAN relaxation, force constants and local modes, in VASP, in the small cell (72 atoms): 3,704 s on 16 vCPUs (Intel Xeon).", "HSE06 relaxation and displacements, in VASP, in the small cell (72 atoms): 5,326 s on 32 vCPUs (AMD EPYC).", "PBEsol relaxation and displacements, in VASP, in the small cell (72 atoms): 827 s on 16 vCPUs (Intel Xeon).", "RPBE relaxation and displacements, in VASP, in the small cell (72 atoms): 965 s on 16 vCPUs (AMD EPYC).", "r²SCAN single point at another spin, in VASP, in the small cell (72 atoms): 375 s on 16 vCPUs (AMD EPYC)."]}